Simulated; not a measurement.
{"formula": "AgCoO2", "space_group": "R-3m", "property": "effective masses", "method": {"name": "r²SCAN+U without spin–orbit coupling or phonons, as the bare bands' conductivity masses, averaged over each edge's carriers at 300 K", "program": "The DFT code and BoltzTraP2 26.3.1", "known_error": "We have no test on the edges of a gap that may lie between d levels, whose masses depend strongly on the functional and the U."}, "notes": ["A carrier's mass is the harmonic mean over directions.", "The distance to the next band is the least at one k-point, among the states within 0.1 eV of the edge.", "Coordinates of k are in the reciprocal axes of the conventional cell.", "The remaining notes are on the crystal's structure and ground state.", "r²SCAN+U puts Cu's and Ag's filled d levels too high, so such a compound's gap is typically 0.8 to 1.5 eV too narrow, and can close."], "caution": "Some of these results are doubtful; see the notes after them.", "values": {"electron_mass_mₑ": 0.69, "electron_masses_by_direction_mₑ": {"in the ab plane": 0.72, "along c": 0.64}, "electron_density_of_states_mass_mₑ": 2.3, "effective_density_of_conduction_states_at_300_K_per_cm3": 8.9e+19, "conduction_bottom_at": "near k = (0, 0.31, 0.93)", "distance_to_the_next_conduction_band_eV": 1.61, "hole_mass_mₑ": 2.5, "hole_masses_by_direction_mₑ": {"in the ab plane": 2.4, "along c": 2.8}, "hole_density_of_states_mass_mₑ": 13, "effective_density_of_valence_states_at_300_K_per_cm3": 1.2e+21, "valence_top_at": "near k = (0.24, 0.32, 1.37)", "distance_to_the_next_valence_band_eV": 0.83}, "structure": {"cell": {"a": 2.867, "c": 18.382}, "sites": [["Ag", "3a", 0, 0, 0], ["Co", "3b", 0, 0, 0.5], ["O", "6c", 0, 0, 0.1144]], "relaxed_in": "r²SCAN+U (U = 2.3 eV on Co)", "starting_structure": "a calculated one from the Alexandria database"}, "ground_state": {"method": "r²SCAN+U", "program": "dft", "energy_above_hull_meV_per_atom": 0, "magnetic_order": "none"}, "notes_on_the_results": {"notes": ["HSE06 puts the valence top at zone-boundary point k = (0, 0.5, 1), so the holes' masses may differ from these."]}, "run_times": {"this_property": ["r²SCAN+U single point with band energies, 6 runs (4 atoms, 1,024 k-points): from 7 s (bands at 2 k-points) to 10 s (bands at 320 k-points) on 4 vCPUs (AMD EPYC), summing to 53 s.", "BoltzTraP2, band interpolation and Boltzmann transport (4 atoms, 2 bands, 636 irreducible k-points): 18 s on 4 vCPUs (AMD EPYC).", "Together these used 4.7 vCPU-minutes."]}}